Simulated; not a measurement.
{"formula": "Mn12O7F17", "space_group": "P1", "property": "plasma frequency and Fermi velocity", "method": {"name": "r²SCAN+U (U = 1.7 eV on Mn)", "program": "The DFT code and BoltzTraP2 26.3.1", "known_error": "In our tests on 28 metals, its plasma frequencies missed the measured ones by 13% in the median and were mostly too high, most of all in the magnets Fe and FeSn, at 1.7 and 2.6 times the measured."}, "notes": ["BoltzTraP2 interpolated the bands from 674 irreducible k-points. The sums over the Fermi surface are at 300 K, without spin–orbit coupling. The plasma frequency is Drude's, unscreened. All electrons are taken to have one mean free path λ, which isn't calculated. Correlations that make electrons heavier are left out.", "These figures depend on the U, and this method can leave a real Mott insulator metallic.", "These are the figures of the magnetic order that is given, and can change much with that order.", "The remaining notes are on the crystal's structure and ground state.", "r²SCAN+U can choose the wrong magnetic order, or give one to a crystal that really has none."], "caution": "Some of these results are doubtful; see the notes after them.", "values": {"plasma_frequency_eV": 0.36, "rms_fermi_velocity_1e5_m_per_s": 0.68, "resistivity_times_mean_free_path_1e-16_ohm_m2": 286, "lowest_plasma_frequency_eV": 0.22, "highest_plasma_frequency_eV": 0.49, "resistivity_times_mean_free_path_along_best_axis_1e-16_ohm_m2": 175, "resistivity_times_mean_free_path_along_worst_axis_1e-16_ohm_m2": 538, "spin_polarisation_of_current_percent": 100}, "structure": {"cell": {"a": 4.745, "b": 5.698, "c": 15.631, "alpha": 89.37, "beta": 89.72, "gamma": 84.93}, "sites": [["Mn", "1a", 0, 0, 0], ["Mn", "1a", 0.0064, 0.6609, 0.1573], ["Mn", "1a", 0.02, 0.9677, 0.3269], ["Mn", "1a", 0.0253, 0.6711, 0.8195], ["Mn", "1a", 0.0159, 0.6502, 0.488], ["Mn", "1a", 0.4741, 0.4885, 0.3192], ["Mn", "1a", 0.4745, 0.4969, 0.6527], ["Mn", "1a", 0.4806, 0.1695, 0.4947], ["Mn", "1a", 0.5014, 0.5004, 0.9764], ["Mn", "1a", 0.502, 0.1703, 0.8193], ["Mn", "1a", 0.5153, 0.1684, 0.156], ["Mn", "1a", 0.9861, 0.9649, 0.6677], ["O", "1a", 0.2147, 0.71, 0.7133], ["O", "1a", 0.223, 0.7006, 0.3887], ["O", "1a", 0.2831, 0.4305, 0.2056], ["O", "1a", 0.2809, 0.4309, 0.8675], ["O", "1a", 0.28, 0.4485, 0.5489], ["O", "1a", 0.7815, 0.9382, 0.7712], ["O", "1a", 0.7854, 0.9315, 0.1101], ["F", "1a", 0.2079, 0.9515, 0.56], ["F", "1a", 0.2441, 0.7057, 0.0538], ["F", "1a", 0.2622, 0.9272, 0.2155], ["F", "1a", 0.2701, 0.9309, 0.8893], ["F", "1a", 0.2696, 0.2017, 0.3806], ["F", "1a", 0.2776, 0.2012, 0.7137], ["F", "1a", 0.3113, 0.2082, 0.0442], ["F", "1a", 0.7343, 0.4164, 0.4292], ["F", "1a", 0.7244, 0.4431, 0.7543], ["F", "1a", 0.7464, 0.2092, 0.9208], ["F", "1a", 0.7352, 0.2013, 0.2673], ["F", "1a", 0.7319, 0.2017, 0.6087], ["F", "1a", 0.7622, 0.4255, 0.0907], ["F", "1a", 0.7585, 0.9221, 0.4403], ["F", "1a", 0.7909, 0.697, 0.2664], ["F", "1a", 0.7692, 0.7005, 0.5907], ["F", "1a", 0.8185, 0.7032, 0.9287]], "relaxed_in": "r²SCAN+U (U = 1.7 eV on Mn)", "starting_structure": "a calculated one from the Materials Project"}, "ground_state": {"method": "r²SCAN+U", "program": "dft", "energy_above_hull_meV_per_atom": 54, "magnetic_order": "ferromagnetic", "kind_of_order_is_decided_in_this_method": false}, "notes_on_the_results": {"notes": ["The plasma frequency is 0.49 eV at 21° from [1−10], 0.32 at 20° from the normal to the ab plane and 0.22 at 20° from [110], with a root mean square of 0.36.", "The resistivity times λ is 175 × 10⁻¹⁶ Ω m² at 24° from [1−10], 341 at 5° from [1−11] and 538 at 19° from [110], with a harmonic mean of 286.", "The mean plasma frequency is 0.36 eV for the majority spin and 0.00 eV for the minority spin, which add in squares. In these sums the two spins have 0.13 and 0.00 states per eV and atom. With one relaxation time, the current's spin polarisation is 100%, in favour of the majority spin.", "In this method it has few carriers, whose number rests on a slight overlap of the bands, so these figures are only rough.", "The remaining notes are on the crystal's structure and ground state.", "The magnetic order is undecided, since the lowest states are too close to rank with confidence.", "The crystal comes out as a metal with its U, which suits insulators: a U favours moments, and an order of charges or orbitals that would open a gap can be missed."]}, "run_times": {"this_property": ["r²SCAN+U single point with band energies, 9 runs (36 atoms, 224 k-points, spin-polarised): from 5.6 min to 9.2 min (both of those: bands at 160 k-points) on 16 vCPUs (Intel Xeon), summing to 71 min.", "BoltzTraP2, band interpolation and Boltzmann transport, 3 runs (36 atoms, 5 bands): from 2 s (254 irreducible k-points) to 4 s (674 irreducible k-points) on 4 vCPUs (AMD EPYC), summing to 9 s.", "Together these used 19 vCPU-hours."]}}